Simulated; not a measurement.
{"formula": "MoS2", "space_group": "P6_3/mmc", "property": "point defect", "of": {"defect": "interstitial Au"}, "method": {"name": "HSE06 supercell at one k-point, with the atoms relaxed from where r²SCAN+rVV10 left them after a search in PBEsol, and corrected for its size, with r²SCAN+rVV10's changes of energy in a larger supercell of 114 atoms", "program": "VASP 6.6.1, with our DFT code for the band gap and the permittivities, and pydefect 0.10.1 for the correction", "known_error": "Twelve levels of V to Ni in five semiconductors, none an oxide or halide, lay 0.2 eV too near the valence band on average and up to 0.75; those tests had no larger supercell, no relaxation in the hybrid and no 4d or 5d guest. This method failed a later check on impurities of many sorts, though it would have passed without the cases in Ge. It missed 11 of 52 measured levels, and we allowed at most a fifth. With each missed one put at a band edge, it was off by 17% of the gap on average, and a guess of mid-gap by 24%. That leaves out 54 more, which it hadn't settled or hadn't been run for. Of the 33 in hosts other than Ge it missed 2, and was off by 9%, against that guess's 24%."}, "notes": ["Charges from +3 to −1 were calculated, in a supercell of 54 atoms whose images lie 9.5 Å apart. There, at one mean-value k-point, away from Γ, VASP relaxed 13 defect structures with PBEsol, and then, with r²SCAN+rVV10, the best at each charge that the defect held. A relaxation stops, often at its first step in the second functional, once it is predicted to gain under 4 meV more in the first or 8 meV in the second, and that gain is counted. One that runs out of steps may have up to 50 meV left. The size correction (after Kumagai and Oba) uses a static permittivity of 5.8 to 14.8 by axis.", "Where Au has a partly filled d or f shell, its levels are less sure, since its starting structures and spins come from semilocal functionals, and a hybrid too can misplace such a shell.", "Only its likeliest places were calculated, so a lower one may have been missed. Only the nearest neighbours are listed, so longer bonds may be left out.", "Spin–orbit coupling is left out, though it is strong in the 5d shell of Au, so any level or spin that involves that shell is less sure."], "caution": "Some of these results are doubtful; see the notes after them.", "values": {"host_band_gap_eV": 1.45, "stable_charges": [1, -1], "further_charges_may_be_stable": true, "transition_levels": [{"charges": "+1/-1", "above_valence_band_eV": 1.34, "below_conduction_band_eV": 0.11}]}, "structure": {"cell": {"a": 3.173, "c": 12.435}, "sites": [["Mo", "2c", "1/3", "2/3", 0.25], ["S", "4f", "1/3", "2/3", 0.6249]], "relaxed_in": "r²SCAN+rVV10", "starting_structure": "a measured one from the Crystallography Open Database"}, "ground_state": {"method": "r²SCAN+rVV10", "program": "our DFT code", "energy_above_hull_meV_per_atom": 0, "magnetic_order": "none"}, "notes_on_the_results": {"notes": ["VASP then relaxed the perfect cell and three of the defect's structures in HSE06, on the same lattice but without dispersion forces. The perfect cell's atoms moved by up to 0.02 Å, which gained 0.19 eV, and the defect's structures were given the same moves beforehand. The valence-band top is the perfect cell's highest level, moved by r²SCAN's step from its k-point to the true top. The gap of 1.45 eV is HSE06's by our DFT code on r²SCAN's structure, less the 0.02 eV by which relaxing narrowed it at the cell's k-point.", "With r²SCAN+rVV10, VASP also relaxed the states that are stable or nearly so in a larger supercell, of 114 atoms whose images lie 13.8 Å apart, and corrected them likewise. That changed their energies by +0.13 eV at +1, +0.05 eV at 0 and +0.09 eV at −1. HSE06 wasn't run in that cell, and its energies at those charges are given the same changes.", "As the Fermi level rises through the gap, the defect's charge goes from +1 to −1. (+1/−1) lies 1.34 eV above the valence-band top and 0.11 eV below the conduction-band bottom. It takes more than one electron at once, but there the charge 0 lies 0.02 eV higher by a hydrogen-like estimate, so near that a negative U isn't shown.", "Counting from the valence-band top, the study from r²SCAN+rVV10's energies, in HSE06's gap of 1.47 eV on r²SCAN's structure, has (+1/−1) at 1.20 eV. Not all of that study's levels are settled.", "At a charge of +1, it has 4 S at 2.20 to 2.44 Å. At a charge of −1, it has 6 S at 2.54 Å.", "The defect's own relaxation in HSE06 gained 0.01 eV at +1, 0.00 eV at 0 and 0.01 eV at −1.", "The level (+1/−1) lies so near the conduction-band bottom that the charge −1 may not be stable.", "The functionals r²SCAN+rVV10, HSE06 and DD-RSH-CAM agree that this defect can turn positive (a donor level) or negative (an acceptor level), but not on its charges: in r²SCAN+rVV10 and HSE06 it is stable at a charge of +1 and −1; in DD-RSH-CAM at +1, 0 and −1. A level counts here however deep it is, and needn't dope the crystal. Further charges may be stable in r²SCAN+rVV10 and HSE06. No level has a value in two of them. These results aren't independent: each hybrid starts from r²SCAN+rVV10's structures and spins and tries no other charge, and r²SCAN+rVV10 takes HSE06's band edges.", "Across a series of dopants between the atoms in this crystal, r²SCAN+rVV10 and HSE06 mostly agree on the trend of the levels that both give as values. Among 18 dopants, 64 pairs of those levels have the same charges and lie at least 5% of the gap apart in some functional, and both put 55 of these pairs in the same order. That leaves out any level that one of them doesn't settle, on which they may agree less. On whether a dopant can turn positive, negative, both or neither anywhere in the gap, they agree for 22 of the 23 whose stable charges both give. DD-RSH-CAM has too few of those levels to be compared.", "The remaining notes are on the crystal's structure and ground state.", "At its size, the gap in r²SCAN+rVV10 is typically 20 to 40% too narrow, by our tests, and can be under half the real one."]}, "run_times": {"this_property": ["Our DFT code, r²SCAN single point, 2 runs (6 atoms): 4 s (98 k-points) and 9 s (432 k-points) on 4 vCPUs (Intel Xeon).", "Our DFT code, r²SCAN single point with band energies, 4 runs (6 atoms): from 7 s (98 k-points, bands at 8 k-points) to 11 s (98 k-points, bands at 79 k-points) on 4 vCPUs (Intel Xeon), summing to 34 s.", "Our DFT code, HSE06 single point with band energies (6 atoms, 243 k-points, bands at 4 k-points): 47 s on 16 vCPUs (Intel Xeon).", "Our DFT code, r²SCAN DFPT Γ-point phonons, permittivity and Born charges with their ground state (6 atoms, 243 k-points, further k-points of its own for the field's response): 12 s on 16 vCPUs (Intel Xeon).", "pydefect, finite-size charge corrections, 17 runs: 2 to 3 s each on 4 vCPUs (AMD EPYC), summing to 47 s.", "Its runs, timed or not, include those on the perfect crystal, and the semilocal search for the defect's structures."]}}